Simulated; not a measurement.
{"formula": "Au2(Se2O5)(SeO3)2", "space_group": "C2/c", "property": "point defect", "of": {"defect": "F on O's site", "site": ["O", "8f", 0.1285, 0.0451, 0.7537]}, "method": {"name": "HSE06 supercell at one k-point, with the atoms held where r²SCAN left them after a search in PBEsol, and corrected for its size", "program": "VASP 6.6.1, with our DFT code for the band gap and the permittivities, and pydefect 0.10.1 for the correction"}, "notes": ["Only the nearest neighbours are listed, so longer bonds may be left out.", "The remaining notes are on the crystal's structure and ground state.", "In our tests on compounds of Rh, Ir, Pd, Pt or Au with oxygen or a halogen, the gap in r²SCAN was typically 30 to 50% narrower than HSE06's, which may itself be too wide."], "caution": "Some of these results are doubtful; see the notes after them.", "values": {"host_band_gap_eV": 2.98, "stable_charges": [1, 0], "further_charges_may_be_stable": true, "transition_levels": [{"charges": "+1/0", "above_valence_band_eV": 2.19, "below_conduction_band_eV": 0.79}]}, "structure": {"cell": {"a": 20.503, "b": 4.189, "c": 13.412, "beta": 115.25}, "sites": [["Au", "4a", 0, 0, 0], ["Au", "4c", 0.25, 0.25, 0], ["Se", "8f", 0.0757, 0.2509, 0.2486], ["Se", "8f", 0.1675, 0.2377, 0.5877], ["O", "4e", 0, 0.0173, 0.25], ["O", "8f", 0.0342, 0.3575, 0.1096], ["O", "8f", 0.0966, 0.0102, 0.499], ["O", "8f", 0.1285, 0.0451, 0.7537], ["O", "8f", 0.1772, 0.4122, 0.4777], ["O", "8f", 0.2337, 0.0501, 0.1243]], "relaxed_in": "r²SCAN", "starting_structure": "a measured one from the Crystallography Open Database"}, "ground_state": {"method": "r²SCAN", "program": "our DFT code", "energy_above_hull_meV_per_atom": 0, "magnetic_order": "none"}, "notes_on_the_results": {"notes": ["Charges from +1 to −1 were calculated, in a supercell of 102 atoms whose images lie 12.0 Å apart. There, at one mean-value k-point, away from Γ, VASP relaxed 13 defect structures with PBEsol, and then, with r²SCAN, the best at each charge that the defect held. A relaxation stops, often at its first step in the second functional, once it is predicted to gain under 4 meV more in the first or 8 meV in the second, and that gain is counted. One that runs out of steps may have up to 50 meV left. The size correction (after Kumagai and Oba) uses a static permittivity of 5.4 to 10.7 by axis. Of three sites it is on the one that is lowest at a charge of +1, by 0.22 and 1.09 eV in PBEsol. Its other charges were started only there, and on another site its levels may differ. Of the six sites that O has, only three were calculated.", "VASP then ran HSE06 on three of the defect's structures and on the perfect cell, with the atoms held. Those are the states that were stable in r²SCAN or might become so, and the hybrid hasn't tested any other charge. The valence-band top is the perfect cell's highest level, moved by r²SCAN's step from its k-point to the true top, and the gap of 3.0 eV is HSE06's by our DFT code. These values leave out spin–orbit coupling, which widens the ground state's gap by 0.05 eV.", "As the Fermi level rises through the gap, the defect's charge goes from +1 to 0. (+1/0) lies 2.19 eV above the valence-band top and 0.79 eV below the conduction-band bottom. No negative state was found to be stable in the gap (but no starting structure put a second electron into the first one's distortion).", "Counting from the valence-band top, the study from r²SCAN's energies, in the same gap, has (+1/0) at 1.93 eV. That study's energy at a charge of 0 isn't plain r²SCAN's, whose self-interaction tends to spread a carrier. The trapped electron's energy is taken from its orbital, as calculated in the same structure without that carrier. Not all of that study's levels are settled.", "At a charge of +1, it has 1 Se at 1.77 Å, where O had 1 Se at 1.63 Å, and lies 0.3 Å off the site. At a charge of 0, with one unpaired electron and 58% of the atoms' spin on one Au, it has 1 Se at 1.78 Å, where O had 1 Se at 1.63 Å, and lies 0.3 Å off the site.", "With self-interaction taken out, the study in r²SCAN traps an electron 1.05 eV from the conduction-band bottom, at a charge of 0. Methods can differ by half an eV or more on such a carrier, even on one structure.", "HSE06 often makes so wide a gap too narrow, by a few tenths of an eV or, in the widest, by over 2 eV, so levels may lie further from one edge or both than is given, and one just inside the true gap may be missed."], "on_the_method": {"known_error": "Twenty donors' levels were 0.13 eV from measured ones on average, but the eight deeper than 0.1 eV were 0.3 off and the worst 1.2."}}, "run_times": {"this_property": ["Our DFT code, r²SCAN single point (34 atoms, 24 k-points): 18 s on 4 vCPUs (AMD EPYC).", "Our DFT code, HSE06 single point with band energies (34 atoms, 24 k-points, bands at 3 k-points): 4.2 min on 32 vCPUs (AMD EPYC).", "Our DFT code, r²SCAN single point with band energies (34 atoms, 48 k-points, bands at 4 k-points): 16 s on 16 vCPUs (AMD EPYC).", "Our DFT code, r²SCAN DFPT Γ-point phonons, permittivity and Born charges with their ground state (34 atoms, 40 k-points, further k-points of its own for the field's response): 3.6 min on 16 vCPUs (AMD EPYC).", "pydefect, finite-size charge corrections, 20 runs: 2 to 4 s each on 4 vCPUs, summing to 59 s.", "Its runs, timed or not, include those on the perfect crystal, and the semilocal search for the defect's structures."]}}